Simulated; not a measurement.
{"reaction": "[Ge(OH)₆]²⁻ + HF ⇌ [GeF(OH)₅]²⁻ + H₂O", "what": "Exchange of hydroxide, oxide or water for HF, to give Ge(IV) with 1 × fluoride, at a net charge of −2", "ligand": {"name": "fluoride", "as_a_neutral_molecule": "HF", "SMILES_without_its_movable_protons,_and_with_its_donors_numbered": "[F-:1]"}, "about": "An equilibrium in water at 25 °C and infinite dilution, of the sort that decides what wet etches, cleans and polishes dissolve and keep in solution. A complex here has one central atom, and is given in its lowest form found, with whatever number of bound waters that has. Ions and ligands are crossed to fill series, so many of these species would really precipitate, polymerise or react further, or form too slowly to be seen, and none of that is considered.", "series": ["Exchange of hydroxide, oxide or water for HF, to give M(IV) with 1 × fluoride, at a net charge of −2", "Exchange of hydroxide, oxide or water for L, with a charge of 0, to give Ge(IV) with 1 × L, at a net charge of −2", "Exchange of hydroxide, oxide or water for HF, to give Ge(IV) with n × fluoride, at a net charge of −2", "Exchange of hydroxide, oxide or water for HF, to give Ge(IV) with 1 × fluoride, at a net charge of q"], "method": {"solvent": "There are two models of the water, both inside a continuum. The fuller one gives each solute 12 explicit outer waters, beyond any that are bound to its centre. The other has no outer waters. The continuum has no hydrogen bonds, and hydrates small or highly charged ions too weakly, so without outer waters a reaction that neutralises charge is often too favourable by many powers of ten.", "structures": "The learned potential OrbMol-v2, with a cheap continuum and corrections from DFT, searched the number of bound waters, the donors, the protons' places, the shape and the conformation. The lowest forms were then relaxed in B3LYP-D4 by PySCF, in C-PCM water with SMD's radii, with def2-SVP on H to F, def2-TZVP on heavier atoms (less the main groups' f functions), and diffuse functions on N, chalcogens and halogens. They were ranked by their free energy in ωB97M-V, the main method, less 8 kJ/mol for each bound water, which is our estimate of its gain from outer waters. The lowest was given outer waters, as were any close second and any likely form with one or two more bound waters, which may last only among outer ones. The lowest of those was then taken, by that method and the potential's vibrations, or by DFT's own where those were in doubt. It's used in every method. The model with no outer waters uses the form from which that cluster was begun, which needn't be its own lowest. Except under its clusters, a species is described below as it is with no outer waters.", "outer_waters": "The learned potential searched about 250 arrangements of the outer waters on that form, and B3LYP-D4 relaxed the whole of the likeliest cluster in which the solute keeps its protons and ligands. Its vibrations are from one-sided differences of DFT's forces, less the potential's estimate of their anharmonic error. A solute X has the chemical potential of X(H₂O)₁₂, less that of (H₂O)₁₂ at a twelfth of the liquid's concentration. One minimum so stands for the liquid's many arrangements. Bound waters may come off as it relaxes, which leaves more than 12 outer ones, and those further ones are subtracted at water's own chemical potential. The solute's conformation isn't searched again among the waters, so it may keep an inner hydrogen bond that they would really open. A free ligand, or an ion with only water's ligands, usually has the mean of two or three independent searches. Any CCSD(T) value with outer waters is ωB97M-V's, plus what CCSD(T) changes in the reaction without them, in which each proton is for this counted as H₃O⁺ less H₂O. There is none if a species has another form among the waters.", "free_energies": "All methods share the terms for nuclear motion: a rigid rotor with B3LYP-D4's unscaled harmonic vibrations, from differences of its forces, with Grimme's free-rotor entropy for modes under about 100 cm⁻¹. Small imaginary wavenumbers, which waters' nearly free turns often give, count as real. The terms include the spin's multiplicity and the symmetry number, which for a complex and its clusters is that of its donors on the nearest ideal polyhedron, halved if it's chiral and its ligand isn't. A linear complex has the whole molecule's, if that is larger. Other forms, conformers and orbital degeneracy aren't counted. Solutes are at 1 mol/L, and water is the pure liquid.", "energies": "Final energies are single points by PySCF, in the def2-TZVPD basis with density fitting, in SMD's continuum of water at 25 °C, with SMD18's radii for Br and I and at least 2 Å for each metal. Elements past Kr have def2's scalar-relativistic core potentials, and there is no other relativity, no spin–orbit coupling and no counterpoise correction. The second continuum is C-PCM, with 1.2 times the van der Waals radii (1.32 Å for H, and at least 2.4 Å for metals) and no surface tensions. The values in a vacuum are on the same structures. There most ions with two or more negative charges don't bind their last electrons, which only the basis holds in. CCSD(T) is a composite estimate of its basis limit in a vacuum, with ωB97M-V's solvation energy added: Hartree–Fock in quadruple zeta, MP2's correlation extrapolated from triple and quadruple zeta (both by PySCF), and Psi4's DLPNO-CCSD(T) less its local MP2 in triple zeta, with its normal cut-offs, but for a tight one on pairs and looser ones on triples. The bases are jun-cc-pV(n+d)Z for H, B to F and Al to Cl, cc-pwCVnZ for the d block, and aug-cc-pwCVnZ less its highest diffuse shell for the heavier p block, with core potentials from Cu on. The d block's outer cores and the heavier p block's d shells are correlated, and other cores are frozen. On 14 small reactions of ours, the local approximation was 0.014 eV (0.6% of their mean size) from canonical CCSD(T) on average, and at most 0.04 eV (3%), and bound every complex a little too weakly.", "water": "With outer waters, a water molecule's chemical potential is the step from (H₂O)₁₂ to (H₂O)₁₃, by the means of about 16 searches of each. Without them, it's that of one molecule in the continuum, at 55.34 mol/L.", "properties": "Charges, spins and Wiberg's bond orders are of ωB97M-V's orbitals in SMD, in intrinsic atomic orbitals that are built on the free atoms' Hartree–Fock orbitals. The frontier levels are that calculation's too, where the lowest empty one is often a diffuse state, and the dipole is about the centre of mass.", "tests": "Of 464 species that were searched again with twice the starts, 13 came out over 14 kJ/mol lower with outer waters, which is 2.5 powers of ten in a constant, and 13 as much higher. The largest fall was 25 kJ/mol. Of 925 searches of outer waters on ions that had several, 1 ended over 25 kJ/mol above their middle one, or the lower of two. Such a stray is left out, but wouldn't be noticed in a complex with a ligand, which nearly always has only one. In 189 reactions with no outer waters, ωB97M-V/def2-QZVPPD was 2.9 kJ/mol from the main method on average (4.2% of their free energies' mean size). In 189 reactions with no outer waters, ωB97M-V by Psi4 was 0.9 kJ/mol from the main method on average (1.3% of their free energies' mean size).", "runs": "The runs below include those on rival forms, whose warnings needn't apply to the forms that are used."}, "results": [{"model": "with 12 outer waters", "equation": "[Ge(OH)₆]²⁻ + HF ⇌ [GeF(OH)₅]²⁻ + H₂O", "known_error": "We found too few measured constants of this sort to check it. As a rough guide, this is the check of our binding constants. Against 553 binding constants that were measured, or follow from measured constants, ωB97M-V's values with 12 outer waters were 2.5 powers of ten off on average (50% of their mean size), with a mean error of +1.8.", "scatter": "Independent searches of one solute's outer waters scatter by about 6 kJ/mol, which here is a standard deviation of about 1.3 in the value.", "log₁₀ K of exchange": {"ωB97M-V": 6.1, "PBE0-D3(BJ)": 5.2, "r²SCAN-D4": 4.4, "CCSD(T)": 5.7}, "agreement": "The 4 methods agree in sign, and span 1.7, or 28% of ωB97M-V's value. They share the structures and the model of the water, whose errors aren't in that spread."}, {"model": "with no outer waters", "equation": "[Ge(OH)₆]²⁻ + HF ⇌ [GeF(OH)₅]²⁻ + H₂O", "known_error": "We found too few measured constants of this sort to check it. As a rough guide, this is the check of our binding constants. Against 553 binding constants that were measured, or follow from measured constants, ωB97M-V's values with no outer waters were 9.3 powers of ten off on average (185% of their mean size), with a mean error of +9.3.", "log₁₀ K of exchange": {"ωB97M-V": 11.5, "PBE0-D3(BJ)": 11.4, "r²SCAN-D4": 11.8, "LC-ωPBE-D3(BJ)": 11.8, "CCSD(T)": 11.1}, "agreement": "The 5 methods agree in sign, and span 0.7, or 6% of ωB97M-V's value. They share the structures and the model of the water, whose errors aren't in that spread.", "in_another_continuum": {"ωB97M-V in C-PCM": 12.6}}], "free_energy's_parts_kJ_per_mol": {"ωB97M-V energy in a vacuum": -60.7, "ωB97M-V SMD solvation": -10.7, "B3LYP-D4 nuclear motion, with spin and symmetry": 5.7, "total with no outer waters": -65.7, "ωB97M-V change to the model with outer waters": 30.9, "total with 12 outer waters": -34.8}, "species": [{"species": "[Ge(OH)₆]²⁻", "spin": "singlet", "coordination_number": 6, "shape": "octahedral", "bonds_to_the_centre": [{"donor": "OH", "B3LYP-D4_lengths_Å": [1.923, 1.923, 1.924, 1.924, 1.924, 1.924], "ωB97M-V_bond_orders": [0.54, 0.54, 0.54, 0.54, 0.54, 0.54]}], "ωB97M-V_charges_e": {"Ge": 1.64, "OH, on average": -0.61}, "most_positive_proton": {"on": "O", "ωB97M-V_charge_e": 0.369, "B3LYP-D4_bond_length_Å": 0.968}, "ωB97M-V_levels_eV": {"highest filled": -9.726, "lowest empty": 0.835}, "ωB97M-V_dipole_D": 0.03, "ωB97M-V_SMD_solvation_energy_kJ_per_mol": -951.3, "CCSD_T1_diagnostic": 0.0153, "B3LYP-D4_zero_point_energy_kJ_per_mol": 206.8, "B3LYP-D4_symmetric_stretch_of_the_bonds_to_the_centre_cm⁻¹": 544, "symmetry_number": 24, "searched": {"relaxations by the learned potential": 264, "constitutions ranked by DFT": 7, "forms that DFT began to relax": 6}, "its_clusters_with_outer_waters": [{"hydrogen_bonds_given_to_the_outer_waters": 4, "hydrogen_bonds_taken_from_them": 10, "ωB97M-V_charge_on_them_e": -0.78, "B3LYP-D4_bonds_to_the_centre_Å": {"OH": [1.905, 1.908, 1.915, 1.922, 1.926, 1.935]}, "ωB97M-V_chemical_potential_less_that_with_no_outer_waters_kJ_per_mol": -42.0}, {"hydrogen_bonds_given_to_the_outer_waters": 4, "hydrogen_bonds_taken_from_them": 10, "ωB97M-V_charge_on_them_e": -0.8, "B3LYP-D4_bonds_to_the_centre_Å": {"OH": [1.906, 1.907, 1.912, 1.922, 1.925, 1.933]}, "ωB97M-V_chemical_potential_less_that_with_no_outer_waters_kJ_per_mol": -44.6}, {"hydrogen_bonds_given_to_the_outer_waters": 2, "hydrogen_bonds_taken_from_them": 10, "ωB97M-V_charge_on_them_e": -0.8, "B3LYP-D4_bonds_to_the_centre_Å": {"OH": [1.903, 1.911, 1.911, 1.919, 1.929, 1.93]}, "ωB97M-V_chemical_potential_less_that_with_no_outer_waters_kJ_per_mol": -47.6}]}, {"species": "HF", "spin": "singlet", "most_positive_proton": {"on": "F", "ωB97M-V_charge_e": 0.511, "B3LYP-D4_bond_length_Å": 0.936}, "ωB97M-V_most_negative_donor's_charge_e": -0.51, "ωB97M-V_levels_eV": {"highest filled": -14.327, "lowest empty": 2.126}, "ωB97M-V_dipole_D": 2.17, "ωB97M-V_SMD_solvation_energy_kJ_per_mol": -17.9, "CCSD_T1_diagnostic": 0.01, "B3LYP-D4_zero_point_energy_kJ_per_mol": 23.4, "symmetry_number": 1, "searched": {"relaxations by the learned potential": 88, "constitutions ranked by DFT": 1, "forms that DFT began to relax": 1}, "its_clusters_with_outer_waters": [{"hydrogen_bonds_given_to_the_outer_waters": 1, "hydrogen_bonds_taken_from_them": 2, "ωB97M-V_charge_on_them_e": 0.17, "ωB97M-V_chemical_potential_less_that_with_no_outer_waters_kJ_per_mol": -12.1}, {"hydrogen_bonds_given_to_the_outer_waters": 1, "hydrogen_bonds_taken_from_them": 1, "ωB97M-V_charge_on_them_e": 0.16, "ωB97M-V_chemical_potential_less_that_with_no_outer_waters_kJ_per_mol": -9.1}, {"hydrogen_bonds_given_to_the_outer_waters": 1, "hydrogen_bonds_taken_from_them": 2, "ωB97M-V_charge_on_them_e": 0.17, "ωB97M-V_chemical_potential_less_that_with_no_outer_waters_kJ_per_mol": -8.6}]}, {"species": "[GeF(OH)₅]²⁻", "spin": "singlet", "coordination_number": 6, "shape": "octahedral", "opposite_each_other": ["F and OH", "OH and OH", "OH and OH"], "bonds_to_the_centre": [{"donor": "F", "B3LYP-D4_lengths_Å": [1.899], "ωB97M-V_bond_orders": [0.44]}, {"donor": "OH", "B3LYP-D4_lengths_Å": [1.898, 1.907, 1.917, 1.919, 1.92], "ωB97M-V_bond_orders": [0.57, 0.56, 0.55, 0.54, 0.55]}], "ωB97M-V_charges_e": {"Ge": 1.68, "F": -0.69, "OH, on average": -0.6}, "most_positive_proton": {"on": "O", "ωB97M-V_charge_e": 0.373, "B3LYP-D4_bond_length_Å": 0.968}, "ωB97M-V_levels_eV": {"highest filled": -9.921, "lowest empty": 0.846}, "ωB97M-V_dipole_D": 5.95, "ωB97M-V_SMD_solvation_energy_kJ_per_mol": -949.1, "CCSD_T1_diagnostic": 0.015, "B3LYP-D4_zero_point_energy_kJ_per_mol": 177.9, "symmetry_number": 4, "searched": {"relaxations by the learned potential": 264, "constitutions ranked by DFT": 6, "forms that DFT began to relax": 6}, "B3LYP-D4_harmonic_wavenumbers_cm⁻¹": "160 183 194 203 222 247 260 278 280 298 309 312 318 346 393 409 478 508 516 552 828 842 847 864 865 3803 3806 3807 3808 3812", "B3LYP-D4_atoms_Å": "Ge 0.000 0.000 0.000; F 1.210 -1.084 0.984; O -1.332 -1.370 0.160; O 0.704 -0.845 -1.574; O 1.320 1.371 -0.112; O -0.574 0.713 1.662; O -1.201 1.100 -1.015; H -1.176 -1.994 -0.563; H 0.237 -0.458 -2.328; H 1.844 1.194 -0.906; H -1.198 1.426 1.467; H -2.036 0.616 -1.079", "its_clusters_with_outer_waters": [{"hydrogen_bonds_given_to_the_outer_waters": 4, "hydrogen_bonds_taken_from_them": 9, "ωB97M-V_charge_on_them_e": -0.67, "B3LYP-D4_bonds_to_the_centre_Å": {"F": [1.903], "OH": [1.889, 1.902, 1.908, 1.909, 1.919]}, "ωB97M-V_chemical_potential_less_that_with_no_outer_waters_kJ_per_mol": -32.8}], "the_first_cluster's_B3LYP-D4_atoms_Å": "Ge 0.000 0.000 0.000; F 1.738 -0.389 0.672; O -0.435 -1.829 0.322; O 0.785 -0.413 -1.702; O 0.529 1.816 -0.257; O -0.633 0.370 1.741; O -1.682 0.339 -0.821; H 0.042 -2.408 -0.298; H 0.174 -0.129 -2.398; H 0.036 2.389 0.361; H -0.958 1.286 1.786; H -2.339 -0.290 -0.478; O -2.553 2.847 -1.083; H -1.843 3.177 -1.671; H -2.300 1.885 -0.977; O 3.237 0.012 2.824; H 2.710 -0.171 2.012; H 3.624 0.900 2.645; O 0.668 -0.296 3.974; H 0.188 0.019 3.157; H 1.613 -0.156 3.748; O -1.437 3.183 1.396; H -1.917 3.216 0.529; H -1.267 4.103 1.644; O -3.113 -2.154 0.400; H -2.125 -2.123 0.317; H -3.244 -2.201 1.371; O 3.117 2.481 -0.470; H 2.151 2.282 -0.328; H 3.387 1.747 -1.067; O 4.210 2.507 2.014; H 3.860 2.490 1.083; H 5.174 2.535 1.921; O 3.361 0.244 -2.142; H 3.440 0.462 -3.083; H 2.399 0.013 -2.012; O -0.091 3.063 -2.549; H 0.468 3.853 -2.583; H 0.198 2.578 -1.726; O -3.010 -2.329 3.243; H -3.389 -3.140 3.612; H -2.035 -2.505 3.184; O -0.319 -2.709 2.885; H 0.103 -1.966 3.371; H -0.308 -2.407 1.937; O 1.217 -3.054 -1.856; H 1.090 -2.068 -1.912; H 0.623 -3.420 -2.527"}], "run_times": ["a search by a learned potential (OrbMol-v2, with a cheap continuum), with single points by B3LYP-D4 in C-PCM water in PySCF, 4 runs (2 to 13 atoms): 18 to 113 s each on 8 vCPUs (AMD EPYC).", "relaxation of the likeliest forms by B3LYP-D4 in C-PCM water, in PySCF, 2 runs (12 to 13 atoms): 127 to 178 s each on 8 vCPUs (AMD EPYC, Intel Xeon).", "a search by a learned potential (OrbMol-v2, with a cheap continuum), with single points and forces by B3LYP-D4 in C-PCM water in PySCF, 2 runs (12 to 13 atoms): 72 to 103 s each on 8 vCPUs (AMD EPYC, Intel Xeon).", "relaxation of the likeliest forms by B3LYP-D4 in C-PCM water, in PySCF, 2 runs (2 to 3 atoms): 16 to 17 s each on 4 vCPUs (AMD EPYC).", "vibrations by B3LYP-D4 in C-PCM water, in PySCF, 3 runs (2 to 12 atoms): 5 to 261 s each on 4 vCPUs (AMD EPYC).", "def2-TZVPD single points in PySCF, in four functionals in SMD water, and in ωB97M-V also in C-PCM and a vacuum, 10 runs (2 to 13 atoms): 9 to 247 s each on 4 vCPUs (AMD EPYC, Intel Xeon).", "vibrations by B3LYP-D4 in C-PCM water, in PySCF (13 atoms): 119 s on 16 vCPUs (Intel Xeon).", "a search of outer waters by a learned potential (OrbMol-v2, with a cheap continuum), 7 runs (38 to 49 atoms): 374 to 940 s each on 32 vCPUs (AMD EPYC, Intel Xeon).", "relaxation with outer waters by B3LYP-D4 in C-PCM water, in PySCF, 7 runs (38 to 49 atoms): 313 to 916 s each on 16 vCPUs (AMD EPYC, Intel Xeon).", "vibrations with outer waters by B3LYP-D4 in C-PCM water, in PySCF, 11 runs (38 to 49 atoms): 856 to 1,856 s each on 32 vCPUs (AMD EPYC, Intel Xeon).", "def2-TZVPD single points in PySCF, in three functionals in SMD water, 4 runs (48 to 49 atoms): 941 to 1,014 s each on 16 vCPUs (AMD EPYC, Intel Xeon).", "def2-TZVPD single points in PySCF, in three functionals in SMD water, 3 runs (38 atoms): 551 to 857 s each on 8 vCPUs (AMD EPYC, Intel Xeon)."]}